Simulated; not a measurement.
{"formula": "MgGe2O5", "space_group": "P-1", "property": "barrier to an ion's migration", "of": {"ion": "Mg", "charge": 2, "mechanism": "vacancy", "path": "the easiest"}, "method": {"name": "HSE06 in a supercell, on paths from nudged elastic bands in the learned potential PET-MAD", "program": "The DFT code, with UPET 0.3.1 and ASE 3.30 for the paths", "known_error": "In our tests on 21 barriers of charged defects in insulators, nearly all of them vacancies, HSE06 missed the measured one by 0.16 eV on average and was too low in 17, where r²SCAN missed by 0.13 eV."}, "notes": ["The barrier is the least energy, above the lowest form of one isolated vacancy, at which the hops that were found join into an endless path. The energy to make the vacancy, its binding to other defects, and zero-point motion are left out.", "The supercell has 64 atoms and repeats every 8.7 Å, with the crystal's lattice held. The vacancy is made by removing Mg²⁺, against a uniform background charge, so no polaron goes with it. The lattice is r²SCAN's, and HSE06's own could give another barrier. The potential has no notion of charge, so its own energies may be those of another charge.", "The potential's own figures and the size corrections come from structures that the learned potential PET-MAD relaxed and DFT didn't. The potential was trained on r²SCAN, and has no notion of charge.", "Each energy has its own size correction, for the strain between the defect and its periodic copies, which the potential finds in a cell of 320 atoms. By a sum over point charges, the charge's interaction with its copies makes the barrier too high by about 1.5 eV divided by the static permittivity, which wasn't calculated.", "HSE06 samples the supercell's whole zone with one special k-point.", "The search follows a limited number of forms and hops, and can miss a lower path.", "Fixed settings of the search for hops, unless a run says otherwise: BFGS relaxes the defect's forms to 0.015 eV/Å or for 150 steps, whichever comes first. Each hop is first relaxed halfway along, in up to 5 of the roomiest ways past the atoms in between. Only hops that may bear on a barrier, and a few more, get a band, by one of those ways. Another way gets one only if its middle lies below that band's top, so a lower way can be missed. A band starts with 5 to 9 images between its ends, and has springs of 1 eV/Å² and the improved tangent. FIRE moves it to 0.3 eV/Å or for 25 steps, and then, with its top image climbing and looser limits for the others, to 0.04 eV/Å or for 80 steps. A band that passes a resting place is split there. A top image that hasn't settled is then moved on its own, by BFGS. A hop is given up if its ends relax to other places, if over 0.12 eV/Å is left on its top image, or if an atom jumps over 2.2 Å between images. In a larger cell BFGS relaxes each form and saddle to 0.01 eV/Å or for 110 steps, with a saddle kept from moving along its unstable mode, or along its band if none is found. It counts as lost there if its fastest atom's distance to one of its 4 nearest neighbours changes by over 0.3 Å. Any band still running 120 minutes into the search is stopped, and so is any relaxation at 180 minutes.", "Fixed settings of the denser bands in PET-MAD: up to 12 hops that still have no saddle, and may decide the easiest path or the barrier that was asked for, get such bands from two starts, and keep the lower. Those have 7 to 35 images between their ends, whatever number the run has set, and springs of 5 eV/Å². FIRE moves them whole for up to 250 steps, and only then do their top images climb, by BFGS. They are given up 220 minutes into the search, and in this potential the search's other two limits on time are 180 minutes longer than usual.", "Fixed settings of DFT's correction of a hop: it takes up to 10 quasi-Newton steps, which start from the potential's force constants and move no atom over 0.2 Å. They end once the next is predicted to change the energy by under 0.02 eV, or 0.06 after the last that is allowed, and that change is added. A saddle whose first forces reach 0.15 eV/Å (rms) is also tested by a step off it, if any step is left. HSE06 takes its own such steps after the semilocal functional's, from that one's geometry and force constants wherever it has settled the cell.", "The remaining notes are on the crystal's structure and ground state.", "The gap in r²SCAN is typically 20 to 30% too narrow, by our tests."], "caution": "The crystal's structure or ground state is in some doubt; see the notes after the results.", "structure": {"cell": {"a": 5.081, "b": 5.491, "c": 6.727, "alpha": 105.87, "beta": 97.64, "gamma": 111.55}, "sites": [["Mg", "2i", 0.3628, 0.7321, 0.2604], ["Ge", "1a", 0, 0, 0], ["Ge", "1b", 0, 0, 0.5], ["Ge", "2i", 0.3083, 0.678, 0.7593], ["O", "2i", 0.0087, 0.356, 0.1507], ["O", "2i", 0.1215, 0.9542, 0.2504], ["O", "2i", 0.2847, 0.8559, 0.5776], ["O", "2i", 0.3122, 0.359, 0.6218], ["O", "2i", 0.408, 0.1965, 0.0045]], "relaxed_in": "r²SCAN", "starting_structure": "a guess, made by putting other elements into another crystal's structure, and relaxing or resizing it with learned potentials"}, "values": {"barrier_eV": 2.51, "path_crosses_the_crystal": "along [111]", "hops_calculated_in_DFT": [{"between": "two Mg sites", "length_Å": 3.41, "saddle_above_the_lowest_form_eV": 2.24}, {"between": "two Mg sites", "length_Å": 4.14, "saddle_above_the_lowest_form_eV": 2.51}, {"between": "two Mg sites", "length_Å": 4.44, "saddle_above_the_lowest_form_eV": 2.51}], "neighbours_of_the_moving_ion": {"at_the_limiting_saddle": "2 O at 1.81 Å", "nearest_other_atom_there": "O at 2.17 Å", "nearest_O_there_had_they_not_moved": "1.45 Å", "nearest_O_when_it_is_on_its_lattice_site": "6 at 2.02 to 2.30 Å"}, "size_correction_in_the_barrier_eV": -0.32, "by_the_learned_potential_alone": {"barrier_eV": 2.49, "energies_along_the_limiting_hop_without_size_correction_eV": [0.0, 0.4, 1.32, 2.35, 2.81, 2.34, 1.31, 0.39, 0.01], "limiting_hop_bows_by_Å": 0.3}}, "ground_state": {"method": "r²SCAN", "program": "dft", "energy_above_hull_meV_per_atom": 33, "magnetic_order": "none"}, "notes_on_the_results": {"notes": ["For comparison, r²SCAN by the DFT code puts the limiting saddle 2.56 eV above the same form of the vacancy, with the same correction for the cell's size, where HSE06 has 2.51.", "On the vacancy as r²SCAN had relaxed it, HSE06 found forces of 0.13 eV/Å (rms), and took 1 step, which moved atoms by up to 0.03 Å. On the saddle as r²SCAN had relaxed it, HSE06 found forces of 0.13 eV/Å (rms), and took 1 step, which moved atoms by up to 0.03 Å.", "Of 11 candidate hops, the potential has a finished band for 9. The search dropped 1 of the 11 beforehand, for lying over about 5 eV halfway or for sliding to another resting place. With no correction for the cell's size, it has the limiting hop's top at 2.81 eV. The lowest hops that this calculation left to the potential are one of 4.97 Å along [1 −2 2], with its top at 3.52 eV; one of 5.08 Å along a, at 3.72 eV; one of 5.59 Å, at 4.64 eV. Those with no finished band include one of 6.02 Å, whose roughly relaxed middle lies at 4.83 eV.", "HSE06's barrier was sought only for the easiest path. In the semilocal functional, the easiest path takes 2.56 eV, and joining hops into one network in all three directions takes 3.40 eV, by a calculation that rests partly on structures which only the potential relaxed.", "In the supercell the potential has 2.81 eV for the saddle that limits its own easiest path, and on the same structures, with no atom moved, a second potential, PET-OMat, has 2.83 eV.", "The remaining notes are on the crystal's structure and ground state.", "Learned potentials relaxed some other structures of this formula and put them higher, and DFT didn't calculate them, so one may still be lower."]}, "run_times": {"this_property": ["HSE06 single point, 9 runs: from 20 s (16 atoms, 18 k-points) to 56 s (63 atoms, 1 k-point, charged cell) on 16 vCPUs (Intel Xeon), summing to 5.8 min.", "r²SCAN single point, 12 runs: from 10 s to 18 s (both of those: 63 atoms, 1 k-point, charged cell) on 4 vCPUs, summing to 2.7 min.", "The learned potential PET-MAD, relaxations and nudged elastic bands for a vacancy's hops, then single points of the smaller cell in PET-OMat (63 atoms, at least 9 paths, minima and saddles relaxed again with 319 atoms): 18 min on 16 vCPUs (AMD EPYC).", "The learned potential PET-MAD, finite-difference Hessian to precondition DFT's steps, 4 runs (63 atoms): 46 to 68 s each on 4 vCPUs (AMD EPYC), summing to 4.1 min.", "Together these used 6.8 vCPU-hours."]}}